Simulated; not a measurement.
{"fragment": "Al(CH3)2Cl", "formula": "AlC2H6Cl", "face": "Mo(111)", "about": "Part of a network of reactions for the thermal atomic layer deposition of Mo on itself. The slab was cut from the crystal at rev-vdW-DF2's lattice (a = 3.149 Å), and is 9.7 Å thick, with its lowest 50% of atoms held. In rev-vdW-DF2 its surface energy is 8% above that of the lowest face that was tried, (110). In rev-vdW-DF2's tests of this slab with Cl, CO and an adatom, a finer k-mesh than the energies' moved an energy of adsorption by up to 0.03 eV (1.5%), a wider cell (where the site was the same) by 0.010 eV (0.6%), and more held layers by 0.06 eV (3.7%), where the percentages are of those energies' mean size.", "method": "Plane-wave PAW DFT. rev-vdW-DF2 made the structures and vibrations, from starts that learned potentials proposed, and r²SCAN+rVV10, optB88-vdW and RPBE are single points on those structures. optB88-vdW is close kin to rev-vdW-DF2, so their agreement shows little, and RPBE has no dispersion, so it binds large fragments too weakly. A star marks what is adsorbed. Each fragment is alone in its cell on a clean face, where a film that grows is crowded and rough. Energies are electronic, with no zero-point energy unless they say so. The slab is Mo84, with its lowest 42 atoms held, in a cell of 1.20 nm² by 27.5 Å, with a dipole correction. Its k-mesh is 2×2 shifted for structures and 3×3 shifted for energies, which are extrapolated from a Gaussian smearing of 0.2 eV. Each energy had a search for lower electronic states. rev-vdW-DF2's also tested for a magnet, and the other methods have spin only where it found one. Free molecules and solids were relaxed in rev-vdW-DF2 too, in cells and meshes of their own, and each method has one cutoff for them and the slab. Atoms count as bonded within 1.22 times the sum of their covalent radii plus 0.1 Å, and hollows of different stacking aren't told apart. Wavenumbers are with the slab held still, so by the reduced mass the stretch of a bond to one of its atoms is too low, by up to about half where that atom is much the lighter.", "search": "The learned potential PET-MAD relaxed 112 starts, which were made by bringing the free molecule down onto the face, and as that could put its centre on the slab, 48 more that were docked. It then tried 64 changes to the lowest. Another learned potential relaxed 144 more starts. DFT relaxed 2 of the proposed structures.", "known_errors": ["Against 9 binding energies of H, O and small molecules on Ru, Rh and Ir, derived from measurements, the mean absolute error was 0.33 eV (29% of the mean size) in rev-vdW-DF2, 0.49 (43%) in r²SCAN+rVV10, 0.33 (29%) in optB88-vdW and 0.29 (25%) in RPBE. In rev-vdW-DF2, all of them were too strong. RPBE's error is mostly that of NH₃ and two alkanes, which it binds too weakly or not at all. In rev-vdW-DF2, 7 differences between them of over 0.2 eV (0.61 on average) were 25% off, and 100% had the right sign. So rev-vdW-DF2 missed our pass mark (0.2 eV and 25%, with differences under 50% off and 85% right in sign). Trends between faces are barely tested. No measured case had a halogen, a precursor or a large ligand, or was on Mo or a compound.", "In all 26 whole reactions that were checked against tabulated enthalpies (of metal halides, carbonyls and RuO₄), all four methods put the way from the gaseous precursor to the film too far uphill, by a mean 1.6 to 1.9 eV a molecule (47% to 57% of the mean size). Their spread doesn't show this error, and how it's shared among the steps is unknown.", "A random 75 early fragments were searched again, about three times as hard and from another seed. In rev-vdW-DF2 that found a state over 0.1 eV lower (3% of a mean formation energy) in 6 of them, by at most 0.8 eV. The larger ones among them had had about 50 to 65 starts on PET-MAD, where later ones have 112."], "first_starts_that_became_something_else_on_PET-MAD": {"Al(CH3)2* + Cl*": 11}, "adsorption_energy_eV": {"reaction": "Al(CH3)2Cl(g) → Al(CH3)2Cl*", "rev-vdW-DF2": -3.28, "r²SCAN+rVV10": -3.78, "optB88-vdW": -3.14, "RPBE": -2.11, "range": "1.67 eV, 54% of their mean size (0.64 eV without RPBE)", "signs": "agree"}, "formation_energy_eV": {"reaction": "Al(solid) + 2 CH4(g) + HCl(g) → Al(CH3)2Cl* + 1.5 H2(g)", "rev-vdW-DF2": -3.13, "r²SCAN+rVV10": -3.55, "optB88-vdW": -3.21, "RPBE": -1.86, "range": "1.69 eV, 58% of their mean size (0.42 eV without RPBE)", "signs": "agree"}, "desorption": {"about": "Whole, by detailed balance with an ideal gas, assuming that every collision sticks with no barrier, on 15 sites a nm². It may react sooner. The adsorbate's atoms vibrate harmonically on a rigid slab, with imaginary modes and those under 50 cm⁻¹ raised to that, which understates the entropy of what is loosely bound.", "°C": [200, 300, 400], "rev-vdW-DF2_zero_point_change_on_adsorbing_eV": -0.01, "free_energy_of_adsorption_at_10_Pa_eV": {"rev-vdW-DF2": [-1.86, -1.57, -1.28], "r²SCAN+rVV10": [-2.36, -2.06, -1.77], "optB88-vdW": [-1.72, -1.42, -1.14], "RPBE": [-0.69, -0.39, -0.1]}, "log10_rate_constant_per_s": {"rev-vdW-DF2": [-15.9, -9.9, -5.7], "r²SCAN+rVV10": [-21.2, -14.3, -9.4], "optB88-vdW": [-14.4, -8.6, -4.7], "RPBE": [-3.4, 0.4, 3.1], "range": [17.8, 14.7, 12.5], "range_without_RPBE": [6.8, 5.7, 4.7]}}, "in_rev-vdW-DF2": {"bonded": "Al to 7 Mo; C to 1 Mo (×2); Cl to 1 Mo", "bonds_to_the_slab_Å": {"Al1–Mo(s)": [2.69, 2.71, 2.72, 2.96, 3.06, 3.21, 3.24], "C2–Mo(s)": [2.27], "C6–Mo(s)": [2.28], "Cl10–Mo(s)": [2.48]}, "own_bonds_Å": {"Al1–C2": 2.2, "Al1–C6": 2.18, "Al1–Cl10": 2.39}, "bader_charge_e": -0.35, "bader_charges_e": {"Al1": 1.66, "C2": -0.7, "C6": -0.71, "Cl10": -0.74}, "work_function_eV": {"clean": 4.27, "with_it": 4.03}, "d_band_centre_of_the_bonded_atoms_when_clean_eV": -0.17, "largest_move_of_a_slab_atom_Å": 0.11, "wavenumbers_cm-1": "56 90 104 163 176 192 194 214 219 271 292 310 400 413 506 566 594 608 1155 1169 1353 1364 1373 1383 2819 2819 2922 2931 2977 2986", "poses_and_their_eV_above_it_on_the_structures_mesh": [["Al to 7 Mo; C to 1 Mo (×2); Cl to 1 Mo", 0.0], ["Al to 4 Mo; C to 1 Mo (×2); Cl to 1 Mo", 0.67]], "structure_Å": "Al1 0.00 0.00 1.15; C2 -1.12 -1.51 2.29; H3 -2.19 -1.33 2.52; H4 -0.54 -1.16 3.17; H5 -0.92 -2.60 2.28; C6 -0.60 1.76 2.29; H7 -1.61 2.23 2.27; H8 0.16 2.53 2.53; H9 -0.63 1.09 3.17; Cl10 1.98 -0.29 2.46; Mo(s) 0.15 -0.02 -1.53; Mo(s) -2.38 0.47 -0.72; Mo(s) 0.98 -2.43 -0.70; Mo(s) 1.82 1.92 -0.71; Mo(s) -0.71 2.41 0.11; Mo(s) 2.72 -0.51 0.09; Mo(s) -1.56 -1.96 0.11"}, "run_times": ["a search for a fragment's poses with the learned potential PET-MAD (94 atoms): 889 s on 16 vCPUs (AMD EPYC).", "relaxations with a learned potential, and not DFT (94 atoms): 33 s on one shared H100.", "rev-vdW-DF2 relaxation of a slab, 3 runs (84 to 94 atoms): 71 to 419 s each on 16 vCPUs (AMD EPYC, Intel Xeon).", "rev-vdW-DF2 single point on a slab, with a search for lower electronic states, 3 runs (84 to 94 atoms): 73 to 1,591 s each on 16 vCPUs (AMD EPYC, Intel Xeon).", "r²SCAN+rVV10 single point on a slab, with a search for lower electronic states, 2 runs (84 to 94 atoms): 220 to 338 s each on 16 vCPUs (AMD EPYC, Intel Xeon).", "optB88-vdW single point on a slab, with a search for lower electronic states, 2 runs (84 to 94 atoms): 70 to 187 s each on 16 vCPUs (AMD EPYC, Intel Xeon).", "RPBE single point on a slab, with a search for lower electronic states, 2 runs (84 to 94 atoms): 80 to 81 s each on 16 vCPUs (AMD EPYC).", "rev-vdW-DF2 force constants of an adsorbate by finite differences in the DFT code, 2 runs (94 atoms): 785 to 807 s each on 16 vCPUs (AMD EPYC)."]}